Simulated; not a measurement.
{"formula": "ThAl", "space_group": "Cmcm", "property": "a calculation that gave no result", "of": {"calculation": "the vibrations' shifts with pressure"}, "method": {"name": "the vibrations' shifts with pressure, for the crystal as relaxed in r²SCAN", "program": "dft"}, "caution": "The crystal's structure or ground state is in some doubt; see the notes after the results.", "structure": {"cell": {"a": 4.455, "b": 11.514, "c": 4.213}, "sites": [["Th", "4c", 0, 0.144, 0.25], ["Al", "4c", 0, 0.4306, 0.25]], "relaxed_in": "r²SCAN", "starting_structure": "a calculated one from the Materials Project"}, "ground_state": {"method": "r²SCAN", "program": "dft", "energy_above_hull_meV_per_atom": 14, "magnetic_order": "antiferromagnetic"}, "notes_on_the_results": {"notes": ["The force constants of the relaxed, squeezed and stretched cells couldn't all be had. The electrons settled in another state.", "The remaining notes are on the crystal's structure and ground state.", "DFT often gives a metal weak moments that the real one lacks, so this one's may not be real."]}, "run_times": {"this_calculation": ["r²SCAN relaxation in a fixed cell, 6 runs (8 atoms, 384 k-points, spin-polarised): from 16 s (1 step) to 29 s (3 steps) on 16 vCPUs (AMD EPYC), summing to 2.5 min.", "r²SCAN finite-difference Γ-point phonons with their ground state, 3 runs (8 atoms, 384 k-points, spin-polarised): 3.1 to 8.8 min each on 16 vCPUs, summing to 20 min.", "Together these used 5.9 vCPU-hours."]}}